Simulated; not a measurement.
{"material": "amorphous SiO₂/largely crystalline HfO₂ with an oxide layer of 50% Ge and 50% Nb", "family": "dipole layers between amorphous silica and largely crystalline hafnia", "design": {"dopant": "Nb", "codopant": "Ge", "share": 50}, "added_cations_1e14_per_cm2": {"Ge": 3.63, "Nb": 3.63}, "method": "Learned potentials made this structure. NEP89 quenched the two films, and PET-MAD relaxed them, and then, with every mass set to 25 u, melted the middle of the stack at 5000 K, held it at 3200 K for 4.5 ps, cooled it to 1400 K in 9 ps and then to 100 K, and relaxed it. r²SCAN at 500 eV (PAW, Γ point, dipole correction) then relaxed it for up to 12 steps, towards 0.12 eV/Å. Atoms tagged 0 stayed where the potentials put them, and those tagged 2 moved as one body. The undoped stacks' and crystalline oxides' values were calculated beforehand in the DFT code, with the same PAW files. A threshold shift is the vacuum step of a blank, which is the same stack with a layer of HfO₂, less this stack's.", "check_against_measurements": "This method missed its check: for six elements, differences between mean shifts were 0.32 V off, where 0.25 was allowed and predicting no change gives 0.44. That supports a large change's direction, and not its size. The other quantities are unchecked. No measured shift was compared for Ge. No measured shift was compared for Nb.", "limits": "There is no silicon channel, gate metal or fixed charge, and the layer was put at the interface by hand. The potentials have no explicit long-range electrostatics. PET-MAD's energies favour large dipoles more than r²SCAN's do, so it probably exaggerates differences between layers. The slab's free faces can set its gap. The melt's height is fixed by an assumed volume for each oxide, which the added thickness mostly repeats.", "note": "This is one small glass. Its step scatters from glass to glass by 0.6 to 1.2 V, depending on the layer, so only the mean of many is a prediction. A state's shares are as the DFT code divides it among the atoms, and another division would give other shares.", "zero_of_the_shifts": "The blank only adds HfO₂ to HfO₂, which should shift nothing, yet its vacuum step lies 0.26 ± 0.05 V from that of the stack with no layer, for an unknown cause. So the zero of these shifts is unsure by about that much, and those from the blank were mostly more negative than the measured ones. This layer's mean shift is negative from the blank and positive from the stack with no layer, so the calculation doesn't show which way it moves a threshold.", "threshold_shift_of_all_cells_V": {"mean": -0.135, "standard_error": 0.064, "cells": 125, "mean_from_the_stack_with_no_layer": 0.124}, "r2SCAN": {"vacuum_step_hafnia_less_silica_eV": -1.188, "slab_gap_eV": 3.614, "highest_filled_state_shares": {"Si": 0.0, "O": 0.94, "Hf": 0.06, "Ge": 0.0, "Nb": 0.0}, "lowest_empty_state_shares": {"Si": 0.0, "O": 0.31, "Hf": 0.08, "Ge": 0.01, "Nb": 0.6}, "threshold_shift_V": -0.34, "largest_force_left_eV_per_angstrom": 0.084, "dopants": {"Ge": {"effective_coordination_number": 4.22, "oxygen_bond_angstrom": 1.763, "share_of_its_oxygens_on_Si": 0.2, "share_of_its_oxygens_on_Hf": 0.27}, "Nb": {"effective_coordination_number": 4.45, "oxygen_bond_angstrom": 1.894, "share_of_its_oxygens_on_Si": 0.22, "share_of_its_oxygens_on_Hf": 0.33}}, "Si_O_Si_bridges": 44, "oxygens_on_one_Si": 8, "O_O_bonds": 0}, "structure_from_the_learned_potentials": {"cell_angstrom": [10.5, 10.5, 30.0], "elements": "Si O O O O O O O O O Si O Si O O Si Si Si O O O O Si O O O O O Si O O Si O O O Si Si O O O O O O O O Si O Si O O Si Si Si O Si Si Si Si O O Si O O Si O O O Si O O Si O O O Hf Hf Hf O O Hf Hf O O O O Hf O O O Hf O O Hf O O O Hf O O Hf Hf Hf O Hf O O O O Hf O Hf O O O Hf Hf O O O O Hf O Hf O Hf O O O O Hf O O O O O O O Hf O O O O Hf Hf Ge O Ge Nb O O O O O Nb Ge O O O O O O Ge O O O O O Nb O Nb", "tags": "10111111100010110000100100100100111111000100100010111111100011001100011121121111111122221112121212122121122122222111212221212212122211211121122211111111111111111111111111", "positions_angstrom": [[6.792, 4.275, 11.725], [1.604, 3.578, 8.863], [9.038, 1.669, 9.723], [2.229, 2.843, 11.236], [7.861, 5.411, 12.1], [8.135, 9.742, 10.128], [7.28, 10.456, 12.574], [5.923, 4.679, 10.399], [5.59, 9.479, 10.786], [5.848, 6.997, 9.226], [1.526, 3.075, 7.33], [8.261, 9.441, 5.599], [9.17, 2.367, 11.155], [1.726, 1.472, 7.265], [9.851, 7.021, 12.311], [0.497, 7.798, 13.15], [8.939, 3.014, 6.245], [4.393, 4.19, 7.272], [9.164, 0.213, 7.722], [5.529, 4.785, 6.214], [4.074, 1.1, 10.71], [5.599, 0.946, 6.428], [9.341, 0.075, 6.105], [0.137, 9.386, 13.07], [7.541, 5.536, 7.784], [2.897, 3.779, 6.667], [3.908, 2.155, 13.143], [0.413, 10.182, 5.843], [8.28, 0.438, 9.043], [1.909, 7.428, 12.422], [4.138, 5.215, 8.505], [7.196, 8.347, 6.231], [10.197, 3.572, 10.872], [7.408, 7.973, 11.932], [0.512, 9.971, 10.506], [0.485, 0.076, 12.028], [1.57, 9.081, 9.648], [4.826, 3.957, 15.38], [1.435, 9.415, 8.083], [3.192, 10.084, 6.194], [8.231, 4.339, 5.542], [9.881, 1.27, 12.142], [5.116, 2.912, 7.968], [6.744, 0.899, 8.758], [8.475, 6.754, 9.924], [7.1, 5.345, 6.224], [7.702, 2.66, 7.269], [7.386, 6.855, 8.727], [3.024, 9.308, 10.31], [7.171, 6.848, 5.544], [1.235, 3.796, 10.428], [4.906, 5.805, 9.792], [3.066, 1.643, 11.867], [7.697, 2.918, 11.603], [4.355, 10.156, 10.029], [8.448, 6.793, 11.559], [7.093, 9.422, 11.329], [1.708, 10.411, 6.826], [7.702, 8.119, 7.761], [9.097, 1.572, 5.454], [4.091, 9.705, 15.966], [6.341, 1.802, 14.52], [4.488, 10.1, 8.424], [6.295, 1.896, 7.566], [1.416, 7.489, 9.832], [1.984, 0.564, 12.4], [5.653, 8.899, 6.249], [4.717, 10.113, 6.814], [10.487, 3.394, 6.756], [1.516, 5.26, 10.953], [2.212, 6.68, 11.005], [3.816, 6.439, 10.806], [4.711, 5.944, 24.546], [1.253, 4.129, 18.979], [5.11, 5.991, 19.36], [6.15, 9.447, 23.02], [10.439, 2.448, 19.23], [3.05, 8.411, 15.996], [6.546, 7.697, 18.912], [8.009, 0.548, 20.392], [2.429, 7.762, 20.389], [3.973, 0.575, 18.932], [8.961, 2.426, 20.642], [1.256, 9.452, 20.854], [2.269, 5.946, 24.495], [0.899, 2.446, 23.014], [9.962, 9.446, 24.546], [5.035, 0.697, 22.728], [3.659, 5.948, 20.752], [5.139, 2.243, 19.19], [5.246, 9.333, 17.102], [10.284, 7.696, 22.732], [5.128, 9.426, 19.324], [5.036, 7.695, 22.733], [6.427, 9.329, 20.947], [10.285, 4.197, 22.73], [6.983, 8.214, 16.83], [2.269, 2.447, 24.488], [1.137, 6.026, 20.826], [8.815, 4.195, 24.123], [6.152, 2.446, 23.024], [7.845, 4.197, 20.427], [9.962, 5.946, 24.546], [7.857, 7.773, 20.509], [3.72, 9.398, 20.76], [5.035, 4.195, 22.732], [2.311, 0.694, 22.532], [7.772, 3.714, 15.926], [0.9, 5.947, 23.02], [2.269, 9.45, 24.493], [3.563, 4.194, 24.12], [7.52, 2.449, 24.502], [7.563, 4.192, 22.539], [6.402, 2.723, 20.748], [2.684, 4.143, 20.45], [0.137, 5.826, 19.008], [7.563, 0.701, 22.539], [1.109, 2.354, 20.892], [7.562, 7.696, 22.538], [4.71, 9.445, 24.544], [3.563, 0.694, 24.118], [6.815, 4.718, 18.694], [6.149, 5.945, 23.022], [1.517, 1.176, 18.646], [3.564, 7.694, 24.122], [7.52, 9.449, 24.493], [6.474, 0.564, 19.181], [2.313, 4.198, 22.534], [8.988, 6.081, 20.216], [8.814, 7.695, 24.122], [9.963, 2.445, 24.543], [10.284, 0.695, 22.728], [8.513, 9.097, 17.558], [9.514, 6.239, 17.277], [4.71, 2.443, 24.546], [3.638, 2.368, 20.677], [9.214, 0.911, 18.599], [2.509, 0.594, 20.433], [7.52, 5.947, 24.495], [8.977, 9.34, 20.465], [6.44, 5.904, 20.915], [2.312, 7.696, 22.538], [0.9, 9.446, 23.018], [8.816, 0.696, 24.123], [4.287, 3.751, 13.726], [7.162, 8.658, 14.938], [1.762, 1.325, 16.887], [1.748, 4.446, 15.486], [6.819, 6.246, 16.587], [9.226, 4.052, 18.676], [1.222, 7.513, 18.583], [4.956, 10.016, 14.65], [0.635, 7.422, 14.736], [6.884, 10.466, 14.41], [9.434, 0.038, 16.988], [0.414, 9.399, 16.725], [8.275, 0.425, 15.65], [2.308, 2.937, 16.48], [5.695, 4.279, 12.888], [1.805, 5.901, 16.699], [5.772, 2.303, 17.337], [6.172, 2.922, 15.814], [2.774, 4.624, 13.834], [4.227, 4.193, 19.0], [3.985, 7.657, 18.941], [3.086, 0.423, 16.254], [0.087, 4.26, 15.11], [8.07, 5.022, 17.204], [0.074, 1.408, 16.455], [1.35, 7.813, 16.491]]}, "structure_after_r2SCAN": {"cell_angstrom": [10.5, 10.5, 30.0], "elements": "Si O O O O O O O O O Si O Si O O Si Si Si O O O O Si O O O O O Si O O Si O O O Si Si O O O O O O O O Si O Si O O Si Si Si O Si Si Si Si O O Si O O Si O O O Si O O Si O O O Hf Hf Hf O O Hf Hf O O O O Hf O O O Hf O O Hf O O O Hf O O Hf Hf Hf O Hf O O O O Hf O Hf O O O Hf Hf O O O O Hf O Hf O Hf O O O O Hf O O O O O O O Hf O O O O Hf Hf Ge O Ge Nb O O O O O Nb Ge O O O O O O Ge O O O O O Nb O Nb", "tags": "10111111100010110000100100100100111111000100100010111111100011001100011121121111111122221112121212122121122122222111212221212212122211211121122211111111111111111111111111", "positions_angstrom": [[6.791, 4.244, 11.721], [1.604, 3.578, 8.863], [9.051, 1.662, 9.716], [2.204, 2.781, 11.222], [7.847, 5.389, 12.108], [8.135, 9.738, 10.126], [7.297, 10.401, 12.592], [5.918, 4.67, 10.404], [5.593, 9.463, 10.785], [5.848, 6.997, 9.226], [1.526, 3.075, 7.33], [8.261, 9.441, 5.599], [9.182, 2.352, 11.152], [1.726, 1.472, 7.265], [9.85, 6.981, 12.297], [0.493, 7.76, 13.138], [8.939, 3.014, 6.245], [4.393, 4.19, 7.272], [9.164, 0.213, 7.722], [5.529, 4.785, 6.214], [4.067, 1.069, 10.716], [5.599, 0.946, 6.428], [9.341, 0.075, 6.105], [0.118, 9.346, 13.073], [7.541, 5.536, 7.784], [2.897, 3.779, 6.667], [3.871, 2.11, 13.153], [0.413, 10.182, 5.843], [8.28, 0.438, 9.043], [1.907, 7.423, 12.401], [4.138, 5.215, 8.505], [7.196, 8.347, 6.231], [10.2, 3.567, 10.873], [7.404, 7.941, 11.909], [0.509, 9.918, 10.51], [0.476, 0.032, 12.028], [1.571, 9.047, 9.639], [4.84, 3.866, 15.388], [1.435, 9.415, 8.083], [3.192, 10.084, 6.194], [8.231, 4.339, 5.542], [9.892, 1.244, 12.129], [5.116, 2.912, 7.968], [6.744, 0.899, 8.758], [8.476, 6.726, 9.919], [7.1, 5.345, 6.224], [7.702, 2.66, 7.269], [7.386, 6.855, 8.727], [3.028, 9.271, 10.296], [7.171, 6.848, 5.544], [1.239, 3.773, 10.43], [4.911, 5.8, 9.791], [3.048, 1.596, 11.869], [7.705, 2.896, 11.587], [4.354, 10.13, 10.028], [8.443, 6.761, 11.553], [7.096, 9.401, 11.326], [1.708, 10.411, 6.826], [7.702, 8.119, 7.761], [9.097, 1.572, 5.454], [4.097, 9.556, 15.977], [6.278, 1.664, 14.547], [4.488, 10.1, 8.424], [6.295, 1.896, 7.566], [1.427, 7.45, 9.807], [1.978, 0.508, 12.402], [5.653, 8.899, 6.249], [4.717, 10.113, 6.814], [10.487, 3.394, 6.756], [1.557, 5.225, 10.97], [2.224, 6.66, 10.996], [3.829, 6.44, 10.807], [4.766, 5.801, 24.554], [1.292, 3.989, 18.988], [5.151, 5.848, 19.379], [6.205, 9.304, 23.028], [10.473, 2.314, 19.241], [3.061, 8.257, 16.012], [6.58, 7.551, 18.92], [8.049, 0.404, 20.397], [2.473, 7.618, 20.392], [4.005, 0.429, 18.951], [9.004, 2.286, 20.657], [1.301, 9.312, 20.853], [2.324, 5.803, 24.503], [0.954, 2.303, 23.022], [10.017, 9.302, 24.554], [5.09, 0.554, 22.736], [3.709, 5.81, 20.774], [5.169, 2.1, 19.216], [5.253, 9.186, 17.114], [10.339, 7.553, 22.74], [5.163, 9.285, 19.339], [5.091, 7.552, 22.741], [6.478, 9.187, 20.952], [10.34, 4.053, 22.738], [6.973, 8.047, 16.825], [2.324, 2.303, 24.496], [1.182, 5.876, 20.825], [8.871, 4.051, 24.131], [6.208, 2.302, 23.032], [7.893, 4.055, 20.443], [10.017, 5.802, 24.554], [7.899, 7.631, 20.513], [3.764, 9.255, 20.771], [5.09, 4.051, 22.74], [2.366, 0.55, 22.54], [7.767, 3.558, 15.95], [0.956, 5.803, 23.028], [2.324, 9.306, 24.501], [3.618, 4.05, 24.128], [7.575, 2.305, 24.51], [7.618, 4.048, 22.547], [6.446, 2.588, 20.763], [2.727, 4.008, 20.457], [0.176, 5.683, 19.004], [7.618, 0.558, 22.547], [1.151, 2.2, 20.895], [7.617, 7.552, 22.546], [4.765, 9.302, 24.552], [3.618, 0.551, 24.126], [6.85, 4.564, 18.72], [6.205, 5.801, 23.03], [1.557, 1.078, 18.62], [3.619, 7.551, 24.129], [7.575, 9.306, 24.501], [6.506, 0.434, 19.196], [2.368, 4.054, 22.542], [9.031, 5.937, 20.228], [8.87, 7.552, 24.13], [10.019, 2.301, 24.551], [10.339, 0.552, 22.736], [8.475, 8.98, 17.544], [9.492, 6.12, 17.301], [4.766, 2.3, 24.554], [3.676, 2.226, 20.693], [9.248, 0.775, 18.598], [2.539, 0.456, 20.432], [7.575, 5.804, 24.503], [9.018, 9.197, 20.457], [6.485, 5.768, 20.929], [2.368, 7.552, 22.546], [0.955, 9.303, 23.026], [8.871, 0.552, 24.13], [4.295, 3.692, 13.737], [7.167, 8.536, 14.947], [1.767, 1.198, 16.855], [1.693, 4.332, 15.406], [6.795, 6.074, 16.605], [9.264, 3.908, 18.671], [1.274, 7.357, 18.586], [4.958, 9.855, 14.66], [0.643, 7.343, 14.709], [6.886, 10.346, 14.431], [9.427, -0.1, 16.987], [0.396, 9.228, 16.766], [8.269, 0.324, 15.655], [2.256, 2.809, 16.374], [5.699, 4.197, 12.886], [1.685, 5.745, 16.676], [5.749, 2.17, 17.346], [6.156, 2.798, 15.831], [2.798, 4.596, 13.817], [4.256, 4.055, 19.022], [4.02, 7.511, 18.955], [3.109, 0.288, 16.278], [0.05, 4.14, 14.966], [8.077, 4.878, 17.217], [0.09, 1.215, 16.401], [1.346, 7.676, 16.487]]}, "run_times": ["melt and quench of 2 cells with the learned potential PET-MAD, 64 runs (170 atoms): 2,487 to 5,472 s each on 4 vCPUs (AMD EPYC, Intel Xeon).", "r²SCAN relaxation, 128 runs (170 atoms): 121 to 1,749 s each on 16 vCPUs (AMD EPYC, Intel Xeon).", "HSE06 single point, 4 runs (170 atoms): 461 to 986 s each on 16 vCPUs (AMD EPYC, Intel Xeon)."]}